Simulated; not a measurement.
{"formula": "Ba3AgF7", "space_group": "Cmcm", "property": "relaxed structure and formation energy", "method": {"name": "r²SCAN", "program": "dft", "known_error": "On oxides and halides in our tests, it missed measured formation enthalpies by 0.07 eV per atom and volumes by 1% on average. Its competing phases and elements may have used any of our builds. Put on one zero, their energies agreed within 0.13 meV per atom in nine of ten, but about one magnetic run in fifty ended in another state."}, "notes": ["The hull is built from a list of measured and predicted phases of these elements, in the same method. Most of those were relaxed by a learned potential and then loosely by DFT, which in a few left the potential's cell as it was.", "In our tests the cohesive energies of 22 transition metals missed by 0.4 eV per atom on average, and a compound carries its elements' errors in proportion.", "A label such as Ba1 counts that element's sites, in the structure's order.", "The formation energy is relative to fcc Ag, bcc Ba and F₂ molecules.", "Our list of phases has no other structure of this formula, so none was compared.", "r²SCAN puts Cu's and Ag's filled d levels too high, so such a compound's gap is typically 1 to 2 eV too narrow, and can close."], "caution": "Some of these results are doubtful; see the notes after them.", "values": {"formation_energy_eV_per_atom": -3.554, "energy_above_hull_meV_per_atom": 79, "cohesive_energy_eV_per_atom": 4.93, "band_gap_eV": 3.36, "gap_is_direct": false, "least_direct_gap_eV": 3.39, "density_g_per_cm3": 5.56, "volume_Å3_per_atom": 17.72, "magnetic_order": "none", "dimensions_of_bonding": 3, "is_polar": false, "nearest_neighbours_Å": {"Ag–F": 2.34, "Ba–F": 2.56}, "neighbours": {"Ag": "6 F (2 at 2.34 and 4 at 2.46 Å) [AgF₆ octahedron, angles 78 to 102°]", "Ba1": "8 F (4 at 2.62 and 4 at 2.97 Å) [2 more F at 3.25 Å]", "Ba2": "9 F at 2.56 to 2.94 Å", "F1": "2 Ag at 2.34 Å (121° apart) and 2 Ba at 2.66 Å", "F2": "4 Ba (1 at 2.56, 2 at 2.62 and 1 at 2.63 Å)", "F3": "1 Ag at 2.46 Å and 4 Ba at 2.69 to 2.97 Å"}, "shortest_distances_of_other_pairs_Å": {"Ag–Ba": 3.47, "Ba–Ba": 3.88}, "lowest_mixture_of_other_formulas": [{"formula": "BaF2", "space_group": "Fm-3m", "share_of_atoms": 0.818, "formation_energy_eV_per_atom": -4.183, "structure_is_from": "the Materials Project"}, {"formula": "AgF", "space_group": "P6_3/mmc", "share_of_atoms": 0.182, "formation_energy_eV_per_atom": -1.159, "structure_is_from": "our own calculations"}], "energy_above_that_mixture_meV_per_atom": 79}, "structure": {"cell": {"a": 12.986, "b": 7.383, "c": 8.133}, "sites": [["Ag", "4a", 0, 0, 0], ["Ba", "4b", 0, 0.5, 0], ["Ba", "8g", 0.2041, 0.1261, 0.25], ["F", "4c", 0, 0.156, 0.25], ["F", "8g", 0.1248, 0.4539, 0.25], ["F", "16h", 0.1472, 0.1992, 0.5616]], "relaxed_in": "r²SCAN", "before_relaxation": {"source": "a calculated one from the Alexandria database", "space_group": "Cmcm", "cell": {"a": 12.113, "b": 8.623, "c": 8.64}, "sites": [["Ag", "4a", 0, 0, 0], ["Ba", "4b", 0, 0.5, 0], ["Ba", "8g", 0.2164, 0.1933, 0.25], ["F", "4c", 0, 0.1067, 0.25], ["F", "8g", 0.1337, 0.4711, 0.25], ["F", "16h", 0.1317, 0.2399, 0.534]]}}, "notes_on_the_results": {"notes": ["DFT reaches this structure both by itself and after a learned potential has taken the relaxation's first steps. No distortion of lower symmetry was looked for, except any that an order of spins or orbitals brings, so the crystal may be unstable against one.", "The crystal's relaxation moved far from the starting structure.", "Through its 6 F, Ag shares faces with 4 Ba, edges with 2 Ba, and corners with 2 Ag (Ag–F–Ag 121°) and 4 Ba. Through its 8 F, Ba1 shares edges with 2 Ag and 10 Ba, and corners with 4 Ba. Through its 9 F, Ba2 shares faces with 2 Ag and 2 Ba, edges with 8 Ba, and corners with 2 Ag and 3 Ba.", "The AgF in the mixture lies 20 meV per atom below a measured form, which is in space group Fm-3m (COD 9008598).", "No moments survive from a start with parallel spins.", "The band gap is indirect, from the zone-boundary point k = (1, 0, 0) to Γ. The least direct gap lies at Γ. Here k is in the reciprocal axes of the conventional cell."]}, "run_times": {"relaxation_and_ground_state": ["The learned potential PET-MAD, first guess at the structure, which DFT may not use (22 atoms): 12 s on 4 vCPUs (Intel Xeon).", "r²SCAN single point, 3 runs (22 atoms): from 26 s to 28 s (both of those: 3×3×3 k-mesh, spin-polarised) on 4 vCPUs (AMD EPYC), summing to 80 s.", "r²SCAN relaxation, 2 runs (22 atoms, 3×3×3 k-mesh): 7 s (2 steps) and 10 s (4 steps) on 16 vCPUs (AMD EPYC).", "r²SCAN relaxation (22 atoms, 16 k-points, 9 steps): 27 s on 4 vCPUs (AMD EPYC).", "r²SCAN single point with band energies (22 atoms, 3×3×3 k-mesh, bands at 52 k-points): 12 s on 16 vCPUs (AMD EPYC).", "r²SCAN single point with band energies (22 atoms, 3×3×3 k-mesh, bands at 15 k-points): 19 s on 4 vCPUs (AMD EPYC).", "Together these used 17 vCPU-minutes."]}}